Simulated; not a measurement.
{"material": "Cmcm YSi(010) on P-3m1 PtSe₂(0001)", "family": "joints between two conductors", "design": {"substrate": "PtSe2", "film": "YSi", "fit": 1}, "method": "One abrupt interface between two stoichiometric slabs in vacuum, at 0 K, with the film strained to the substrate. Indices are on the axes of each space group's standard setting. Each crystal was relaxed beforehand in r²SCAN+rVV10 in VASP. The learned potential PET-MAD ranked its faces and endings, and with D3 chose the arrangement, and but for magnetic metals and some other magnets set the film's thinning and inner displacements and each slab's far face, which DFT holds as they are. r²SCAN+rVV10 in our DFT code (PAW, 480 eV, dipole correction) relaxed up to 6 Å on each side of the interface, and the same atoms of each slab alone, for up to three pairs of endings. The values are those of the pair with the highest work of separation less the cost of its two cuts, which is the potential's less what the bare slabs gain in DFT.", "check_against_measurements": {"summary": "The works were compared with published values for 30 pairs. The 6 pairs of solid elements, whose values rest on estimated surface energies, were 0.27 J/m² off (root mean square), but the 24 of a metal on a carbide, nitride or boride, mostly measured as liquid drops and then raised by 28% (the median by which the solid metals' calculated surface energies exceed their liquids' measured surface tensions), were 1.3 J/m² too high on average, and their differences hardly beat predicting none (1.15 against 1.26 J/m²). The work functions of 41 faces, nearly all of elements, were 0.31 eV off, and 0.11 eV too low on average. Works between other compounds, and the distance, are unchecked. About a fifth of the library was added after this comparison: most of its magnets, ordered alloys and semimetals, every crystal of over 24 atoms, and those with Pr, Nd or a noble gas.", "properties": {"work of separation": {"bar": "missed, with an error in a change of 1.18 J/m², against a bar of 0.45 and 1.44 for predicting no change", "least_change_taken_as_resolved": "1.45 J/m²"}, "contact potential": {"bar": "missed, with an error in a change of 0.41 eV, against a bar of 0.30 and 0.82 for predicting no change", "least_change_taken_as_resolved": "0.45 eV"}}}, "warnings": ["Nothing tests how far the two crystals would react in time, or whether this interface could be grown. Other faces, endings or oxygen contents can give very different values."], "caution": "Some of these results are doubtful; see the notes after them.", "substrate": {"formula": "PtSe2", "space_group": "P-3m1", "lattice_lengths_A": [3.73, 3.73, 5.346], "face": "(0001)", "cells_in_the_ending": 1, "outer_planes_before_relaxing": "Se, Pt at 1.3 Å, Se at 2.6 Å", "on_the_relaxed_bare_face": "each element's outermost atom lies at a depth of 0.0 Å for Se and 1.3 Å for Pt", "bare_work_function_eV": 4.95}, "film": {"formula": "YSi", "space_group": "Cmcm", "lattice_lengths_A": [4.276, 10.526, 3.837], "face": "(010)", "cells_in_the_ending": 1, "outer_planes_before_relaxing": "Y, Si at 0.7 Å, Si at 2.3 Å, Y at 3.0 Å", "on_the_relaxed_bare_face": "each element's outermost atom lies at a depth of 0.0 Å for Y and 0.6 Å for Si", "note": "The lattice lengths are the unstrained crystal's, and the bare levels the strained film's.", "bare_work_function_eV": 2.49}, "fit": "3 cells of YSi(010) on 4 of PtSe₂(0001), with [001] along [11-20], in 48.2 Å² and 72 atoms; the film is strained by +0.7% and −2.8% in the plane and +0.4% along its normal", "values": {"work_of_separation_J_per_m2": 1.47, "shortest_distance_across_A": 2.78, "contact_potential_eV": -2.45}, "standard_errors": {"contact_potential_eV": 0.18}, "definitions": {"work_of_separation_J_per_m2": "The energy to part the interface into two relaxed slabs, with the film still strained.", "shortest_distance_across_A": "The shortest distance between an atom of the substrate and one of the film.", "contact_potential_eV": "The film's work function less the substrate's, on the bare faces that join.", "standard_errors": "Rough allowances for tied endings, a field in a slab, charge in r²SCAN's bands or a semimetal's gap on the k-mesh. They aren't statistical, and leave out the method's own error."}, "search": ["the learned potential PET-MAD, with D3's dispersion, relaxed 32 placings, and has a work of separation of 1.69 J/m² for this one", "PtSe₂ ends, before relaxing and in one cell of its face, in Se, Pt at 1.3 Å, Se at 2.6 Å", "YSi ends, before relaxing and in one cell of its face, in Y, Si at 0.7 Å, Si at 2.3 Å, Y at 3.0 Å"], "other_endings": [], "bonding": "shortest distance across 2.78 Å (Y–Se, the film's atom first); contacts within 1.17 times their covalent radii and 0.7 Å of both atoms' shortest: Y–Se 14.5 per nm² at 2.78–3.14 Å, Y–Pt 2.1 per nm² at 3.52 Å", "structure": {"cell_A": [[3.73, 0.0, 0.0], [0.0, 12.922, 0.0], [0.0, 0.0, 43.2]], "symbols": "Se Pt Se Se Pt Se Se Pt Se Se Pt Se Se Pt Se Se Pt Se Se Pt Se Se Pt Se Se Pt Se Se Pt Se Se Pt Se Se Pt Se Y Si Si Y Y Si Si Y Y Si Si Y Y Si Si Y Y Si Si Y Y Si Si Y Y Si Si Y Y Si Si Y Y Si Si Y", "substrate_atoms": 36, "positions_from_the_learned_potential_A": [[1.87, 1.08, 7.07], [0.01, 12.92, 8.37], [0.0, 2.15, 9.66], [1.87, 1.08, 12.36], [0.0, 0.0, 13.66], [0.0, 2.15, 14.96], [1.86, 1.02, 17.56], [3.73, 12.87, 18.87], [3.73, 2.02, 20.25], [0.01, 4.31, 7.07], [1.87, 3.23, 8.37], [1.87, 5.38, 9.66], [3.73, 4.31, 12.36], [1.87, 3.23, 13.66], [1.87, 5.38, 14.96], [0.0, 4.25, 17.5], [1.87, 3.18, 18.82], [1.87, 5.35, 20.03], [1.87, 7.54, 7.07], [0.01, 6.46, 8.37], [0.0, 8.61, 9.66], [1.87, 7.54, 12.36], [3.73, 6.46, 13.66], [0.0, 8.61, 14.96], [1.86, 7.58, 17.56], [0.0, 6.46, 18.8], [3.73, 8.67, 20.28], [0.01, 10.77, 7.07], [1.87, 9.69, 8.37], [1.87, 11.84, 9.66], [3.73, 10.77, 12.36], [1.87, 9.69, 13.66], [1.87, 11.85, 14.96], [3.73, 10.74, 17.58], [1.86, 9.73, 18.91], [1.86, 11.95, 20.31], [3.71, 9.83, 36.13], [1.85, 7.67, 35.51], [3.71, 7.67, 33.93], [1.85, 5.51, 33.22], [3.72, 7.67, 30.93], [1.85, 9.82, 30.24], [3.72, 5.51, 28.64], [1.85, 7.67, 27.95], [3.72, 9.84, 25.61], [1.85, 7.68, 25.02], [3.72, 7.67, 23.48], [1.85, 5.53, 22.77], [3.71, 5.52, 36.13], [1.85, 3.36, 35.51], [3.71, 3.36, 33.93], [1.85, 1.21, 33.22], [3.72, 3.36, 30.93], [1.85, 5.51, 30.24], [3.72, 1.21, 28.64], [1.85, 3.36, 27.95], [3.72, 5.52, 25.71], [1.85, 3.35, 25.01], [3.71, 3.39, 23.46], [1.85, 1.25, 22.45], [3.71, 1.21, 36.13], [1.85, 11.98, 35.51], [3.71, 11.98, 33.93], [1.85, 9.82, 33.22], [3.72, 11.97, 30.93], [1.85, 1.21, 30.24], [3.72, 9.82, 28.64], [1.85, 11.97, 27.95], [3.72, 1.19, 25.61], [1.85, 11.97, 24.88], [3.72, 11.97, 23.34], [1.85, 9.78, 22.39]], "relaxed_positions_A": [[1.87, 1.08, 7.07], [0.01, 12.92, 8.37], [0.0, 2.15, 9.66], [1.87, 1.08, 12.36], [0.0, 0.0, 13.66], [0.0, 2.15, 14.96], [1.86, 1.05, 17.51], [3.73, 12.89, 18.8], [3.72, 2.02, 20.23], [0.01, 4.31, 7.07], [1.87, 3.23, 8.37], [1.87, 5.38, 9.66], [3.73, 4.31, 12.36], [1.87, 3.23, 13.66], [1.87, 5.38, 14.96], [-0.0, 4.23, 17.43], [1.86, 3.2, 18.75], [1.86, 5.38, 19.98], [1.87, 7.54, 7.07], [0.01, 6.46, 8.37], [0.0, 8.61, 9.66], [1.87, 7.54, 12.36], [3.73, 6.46, 13.66], [0.0, 8.61, 14.96], [1.86, 7.61, 17.53], [-0.0, 6.47, 18.71], [3.73, 8.7, 20.3], [0.01, 10.77, 7.07], [1.87, 9.69, 8.37], [1.87, 11.84, 9.66], [3.73, 10.77, 12.36], [1.87, 9.69, 13.66], [1.87, 11.85, 14.96], [3.73, 10.77, 17.52], [1.86, 9.77, 18.83], [1.86, 11.97, 20.26], [3.71, 9.84, 36.18], [1.85, 7.68, 35.56], [3.72, 7.68, 33.98], [1.85, 5.52, 33.27], [3.72, 7.68, 30.98], [1.86, 9.83, 30.3], [3.72, 5.52, 28.7], [1.85, 7.68, 28.01], [3.72, 9.85, 25.65], [1.85, 7.69, 25.05], [3.72, 7.68, 23.49], [1.85, 5.53, 22.75], [3.71, 5.53, 36.18], [1.85, 3.38, 35.56], [3.72, 3.37, 33.98], [1.85, 1.22, 33.27], [3.72, 3.37, 30.98], [1.86, 5.52, 30.3], [3.72, 1.22, 28.7], [1.85, 3.37, 28.01], [3.72, 5.53, 25.74], [1.85, 3.37, 25.04], [3.72, 3.39, 23.49], [1.86, 1.25, 22.5], [3.71, 1.22, 36.18], [1.85, 11.99, 35.56], [3.72, 11.99, 33.98], [1.85, 9.83, 33.27], [3.72, 11.99, 30.98], [1.86, 1.22, 30.3], [3.72, 9.83, 28.7], [1.85, 11.99, 28.01], [3.72, 1.2, 25.66], [1.86, 11.98, 24.96], [3.72, 11.99, 23.41], [1.86, 9.82, 22.35]], "largest_force_eV_per_A": 0.035}, "notes_on_the_results": {"warnings": ["PtSe₂ has few states at its Fermi level, which its faces, strain or doping can therefore move, and it's calculated without spin–orbit coupling. On this k-mesh its slab shows a gap of 0.36 eV, within which that level is unsure, and the standard errors allow half of it.", "The calculated cell of PtSe₂ differs in shape from its measured one by over 5%, so the fit and the strains may not be the real crystal's."]}, "run_times": ["structure search with the learned potential PET-MAD and D3 (72 atoms): 88 s on 16 vCPUs (AMD EPYC).", "r²SCAN+rVV10 relaxation of a slab in our DFT code, 2 runs (36 to 72 atoms): 19 to 150 s each on 16 vCPUs (AMD EPYC).", "r²SCAN+rVV10 single point of a slab in our DFT code (72 atoms): 327 s on 60 vCPUs (Intel Xeon).", "r²SCAN+rVV10 single point of a slab in our DFT code (36 atoms): 120 s on 16 vCPUs (AMD EPYC).", "r²SCAN+rVV10 relaxation of a slab in our DFT code (36 atoms): 73 s on 16 vCPUs (AMD EPYC).", "r²SCAN+rVV10 single point of a slab in our DFT code (36 atoms): 402 s on 16 vCPUs (Intel Xeon)."]}